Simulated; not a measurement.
{"material": "amorphous Al₂O₃", "defect": "Bi in place of Al", "method": "These results are calculated by density functional theory, in the hybrid HSE06 unless a key names another functional. The film is modelled by 6 periodic cells, with no surface, which were chosen from 8 for a low energy and a wide gap. First the learned potential PET-MAD-S 1.6 quenched them from the melt at about 60 K/ps, with springs to keep hot anions from pairing. r²SCAN then aged each by keeping whichever of over 100 local disturbances lowered it, and r²SCAN+rVV10 relaxed it to zero stress. Plain r²SCAN then relaxed its atoms once more. Each site is a random Al atom of a cell. The film only relaxes about the defect, and isn't melted or annealed with it, so an impurity that was there during growth may be bonded otherwise. Our plane-wave PAW DFT code relaxed each charge at fixed volume and spin, first in r²SCAN (500 eV) from distorted starts and from the neighbouring charges' structures, and then in HSE06 (450 eV) from the best of those, and at some sites also from the bond that two holes make in the cell with nothing added, at the k-point (¼, ¼, ¼), with Γ too for the band edges. Spin–orbit coupling and zero-point motion are left out. Charged cells have Kumagai and Oba's correction, and vertical levels that of Gake et al., both in our own code, with the film's dielectric constants from perturbation theory in r²SCAN, at Γ in one to three of its cells. A carrier that is trapped away from the defect gets a point charge of its own, even in a neutral cell. Where such a neutral has one pair and no spin, the defect's point charge is shifted by the dipole of the ions' moves. With a distant carrier the correction is rough, and can be off by more than the error stated below.", "known_error": "In our tests, mostly on vacancies, H and main-group guests in oxides and nitrides, a site's thermodynamic level in HSE06 moved by 0.05 eV in VASP at the same structures (root mean square), by 0.2 in a cell four times as large, and by 0.2 with 60% more starts, which moved a mean of six sites by 0.1. Most hardly moved, and a few by 1 eV or more. Those starts moved HSE06's vertical levels by 0.4 eV, and formation energies in both HSE06 and r²SCAN by 0.2, apart from two sites in Si₃N₄. Where we compared them, HSE06's gaps of such cells lay from about 1.5 eV under measured ones (SiO₂ and AlN) to about 1 over (Nb₂O₅), so whether a level near an edge is in a real film's gap isn't settled.", "check_against_measurements": "In HSE06, eleven vertical levels in amorphous oxides were 0.9 eV from measured absorption, photoemission and detrapping energies (root mean square), which misses our bar of 0.6, though an absorption also has the attraction that these leave out. The error in a change was 1.2 eV, against 2.1 for predicting none. HSE06's thermodynamic levels in two silicate glasses failed against redox potentials in melts: under 80% of pairs were in order, and changes were worse than predicting none. A melt compensates each charge and these cells don't, and the errors follow the defect's charge, by about 1 eV for each unit.", "definitions": "A level is the Fermi level at which two relaxed charges are equal in energy, whatever barrier lies between them. A vertical level keeps the atoms of its first charge, and has no attraction between electron and hole. Each method's edges are its own highest filled and lowest empty levels of the same cell with nothing added. They can be tail states, and they and the film's own traps can lie on the miscoordinated atoms that a fast quench leaves. U is the level at which a charge gains an electron less that at which it loses one. It is given only at sites where every carrier is on or beside the defect, and the spin on the Bi changes in both steps with no bond between anions made or broken, so its mean needn't be the difference of the mean levels. A carrier counts as spread if under about half of it lies in a sphere of 15 atoms' volume. So small a cell can't hold a shallow, hydrogen-like state. A state with no unpaired electron is spin-restricted. Some vertical levels' final states were also tried with two unpaired electrons, of parallel or opposed spins, and the lowest that is on or beside the defect counts. Each method has its own state of each charge, which is the lowest that it found before any correction, except that one with a spread carrier has to be 0.7 eV lower to count, and one with a carrier trapped elsewhere 0.5 eV. Charges that weren't tried can be lower, as the film itself can trap further carriers. A bond is any contact within 0.45 Å of the covalent radii's sum that no third atom bridges at over 80°. But two cations, or two anions, that have two N or O neighbours in common count as bonded only if they share a filled orbital near the gap. Formation energies have the Fermi level at the method's own valence edge, and exchange atoms with rhombohedral Bi and fcc Al. They leave out what the glass itself gained, where undoing the defect shows a gain. If the Bi held all the change, its formal valence would be the charge plus 3. An atom's spin or share is that in its Voronoi cell. Where a state lists contacts between the film's cations, two that have an N or O neighbour in common appear only if they share a filled orbital near the gap. A real bond can be missing from that list.", "charges_tried": ["+2", "+1", "0", "−1"], "site": "2 of 6", "place_angstrom": [9.06, 8.56, 5.36], "bonds_of_the_Al_that_was_there_in_r2scan": "O at 1.75, O at 1.80, O at 1.82, O at 1.90, O at 1.93 Å", "the_host_cells_atoms_by_number_of_bonds_in_r2scan": {"Al": {"4": 15, "5": 23, "6": 6}, "O": {"3": 53, "4": 13}}, "structure_before_relaxing_made_from_the_r2scan_host": {"lattice_angstrom": [[10.613, 0.201, -0.081], [0.205, 10.437, 0.081], [-0.082, 0.079, 10.507]], "positions_angstrom": {"Al1": [0.09, 1.56, 0.84], "Al2": [10.36, 4.73, 2.03], "Al3": [6.08, 9.12, 5.41], "Al4": [9.08, 7.19, 0.72], "Al5": [10.92, 10.19, 6.19], "Al6": [1.1, 4.56, 4.69], "Al7": [6.62, 8.23, 0.24], "Al8": [1.17, 6.33, 0.69], "Al9": [4.14, 3.89, 6.07], "Al10": [7.08, 5.2, 1.77], "Al11": [8.58, 2.74, 2.85], "Al12": [2.58, 0.48, 10.49], "Al13": [9.51, 4.34, 10.03], "Al14": [2.22, 7.5, 3.26], "Al15": [2.23, 0.08, 2.8], "Al16": [2.49, 2.92, 2.47], "Al17": [5.13, 1.25, 6.06], "Al18": [7.21, 7.86, 8.08], "Al19": [0.53, 5.56, 7.91], "Al20": [8.42, 10.6, 7.16], "Al21": [1.73, 3.21, 9.79], "Al22": [7.7, 0.56, 4.2], "Al23": [4.94, 3.39, 0.65], "Al24": [4.23, 6.46, 1.15], "Al25": [4.42, 6.78, 4.52], "Al26": [8.57, 10.39, 1.24], "Al27": [3.4, 0.84, 7.99], "Al28": [3.11, 9.39, 5.75], "Al29": [7.22, 7.48, 3.51], "Al30": [3.38, 5.25, 9.05], "Al31": [4.31, 8.61, 8.99], "Al32": [5.32, 0.55, 1.58], "Al33": [9.28, 2.84, 5.79], "Al34": [1.35, 7.0, 5.89], "Al35": [0.6, 8.96, 0.97], "Al36": [8.89, 1.88, 8.99], "Al37": [0.77, 8.59, 8.83], "Al38": [8.07, 4.79, 7.88], "Al39": [5.87, 0.5, 9.29], "Al40": [1.98, 2.05, 5.36], "Al41": [5.67, 2.74, 3.42], "Al42": [5.21, 6.2, 7.2], "Al43": [8.29, 5.3, 4.63], "O44": [8.32, 8.74, 7.01], "O45": [2.55, 9.13, 3.89], "O46": [5.61, 7.96, 4.1], "O47": [4.9, 7.86, 0.37], "O48": [7.68, 9.16, 4.2], "O49": [2.32, 1.61, 3.64], "O50": [1.3, 4.11, 2.92], "O51": [4.42, 4.56, 7.69], "O52": [2.65, 3.84, 5.13], "O53": [8.09, 3.51, 9.12], "O54": [4.93, 5.49, 5.53], "O55": [3.56, 0.18, 1.6], "O56": [6.92, 5.65, 3.52], "O57": [7.93, 7.68, 9.81], "O58": [6.89, 6.04, 7.9], "O59": [4.64, 10.19, 5.4], "O60": [0.76, 0.08, 1.77], "O61": [8.58, 7.0, 4.72], "O62": [9.1, 1.82, 7.19], "O63": [3.36, 1.94, 6.51], "O64": [9.35, 4.43, 3.54], "O65": [6.83, 9.94, 0.89], "O66": [7.57, 0.63, 8.7], "O67": [8.4, 4.39, 6.17], "O68": [5.33, 2.82, 5.15], "O69": [6.1, 9.01, 8.99], "O70": [10.71, 7.76, 10.08], "O71": [4.14, 6.87, 8.51], "O72": [3.13, 7.54, 5.64], "O73": [3.75, 6.57, 2.88], "O74": [10.49, 2.8, 9.6], "O75": [10.85, 8.54, 5.49], "O76": [1.85, 2.16, 0.93], "O77": [9.48, 8.92, 1.32], "O78": [8.15, 2.31, 4.53], "O79": [1.4, 6.33, 4.22], "O80": [1.78, 4.55, 8.55], "O81": [2.77, 6.14, 10.64], "O82": [0.5, 5.4, 6.19], "O83": [0.35, 2.83, 5.37], "O84": [1.73, 7.82, 1.67], "O85": [5.88, 7.9, 6.69], "O86": [1.59, 0.27, 5.76], "O87": [7.36, 7.29, 1.71], "O88": [10.36, 6.49, 1.81], "O89": [0.6, 4.6, 0.35], "O90": [8.48, 0.91, 2.59], "O91": [5.16, 1.19, 7.84], "O92": [9.6, 5.42, 8.55], "O93": [9.32, 0.88, 0.03], "O94": [9.36, 10.47, 5.44], "O95": [4.26, 3.12, 2.33], "O96": [1.21, 7.22, 7.77], "O97": [6.96, 3.41, 2.33], "O98": [9.81, 3.02, 1.61], "O99": [6.74, 0.37, 5.86], "O100": [2.28, 1.61, 9.1], "O101": [5.49, 5.13, 0.93], "O102": [5.94, 1.0, 3.18], "O103": [5.6, 1.76, 0.26], "O104": [8.56, 5.19, 0.74], "O105": [3.3, 9.5, 7.62], "O106": [3.5, 3.78, 10.14], "O107": [4.25, 10.33, 9.73], "O108": [1.6, 9.6, 10.1], "O109": [10.49, 9.99, 7.86], "Bi110": [9.06, 8.56, 5.36]}}, "gap_in_hse06_ev": 5.55, "gap_in_r2scan_ev": 4.45, "levels": [{"charges": "+2/+1", "above_valence_edge_in_hse06_ev": 0.67, "below_conduction_edge_in_hse06_ev": 4.88, "above_valence_edge_in_r2scan_ev": -0.37, "notes_on_hse06": ["Here a carrier lies mainly on the film's atoms beyond the defect's first neighbours at charge +2 and +1, in a trap that the film has anyway or that the defect made."]}, {"charges": "+1/0", "above_valence_edge_in_hse06_ev": 0.39, "below_conduction_edge_in_hse06_ev": 5.16, "above_valence_edge_in_r2scan_ev": -0.32, "notes_on_hse06": ["Here a carrier lies mainly on the film's atoms beyond the defect's first neighbours at charge +1, in a trap that the film has anyway or that the defect made."]}, {"charges": "0/−1", "above_valence_edge_in_hse06_ev": 4.95, "below_conduction_edge_in_hse06_ev": 0.61, "above_valence_edge_in_r2scan_ev": 4.11}, {"charges": "+2/0", "above_valence_edge_in_hse06_ev": 0.53, "below_conduction_edge_in_hse06_ev": 5.02, "above_valence_edge_in_r2scan_ev": -0.35, "notes_on_hse06": ["Here a carrier lies mainly on the film's atoms beyond the defect's first neighbours at charge +2, in a trap that the film has anyway or that the defect made."]}], "vertical_levels": [{"from_charge": "0", "to_charge": "−1", "above_valence_edge_in_hse06_ev": 6.35, "below_conduction_edge_in_hse06_ev": -0.8, "notes_on_hse06": ["Here it lies within the conduction band."]}, {"from_charge": "−1", "to_charge": "0", "above_valence_edge_in_hse06_ev": 3.32, "below_conduction_edge_in_hse06_ev": 2.23}], "states_in_hse06": [{"charge": "+2", "unpaired_electrons": 0, "carriers": "some trapped elsewhere in the film", "lowest_of_the_charges_tried_at_fermi_levels": "below 0.53 eV", "formation_energy_in_r2scan_ev": 5.63, "correction_included_in_hse06_ev": 1.42, "bonds_of_the_added_Bi": "O at 2.13, O at 2.22, O at 2.43, O at 2.56, O at 2.58 Å", "new_bonds_between_anions": ["O69–O85 at 1.44 Å"], "trapped_pairs": [{"what": "two holes, in a new bond", "mainly_on": [{"atom": "O69", "from_the_added_atom_angstrom": 6.1, "bonds": "O at 1.45, Al at 1.81, Al at 1.82 Å"}, {"atom": "O85", "from_the_added_atom_angstrom": 5.6, "bonds": "O at 1.45, Al at 1.84, Al at 1.94 Å"}]}], "other_minima": [{"uncorrected_energy_over_this_in_hse06_ev": 0.9, "unpaired_electrons": 2}, {"uncorrected_energy_over_this_in_hse06_ev": 1.38, "unpaired_electrons": 0, "carriers": "on or beside the defect"}], "unpaired_electrons_tried_in_either_method": [0, 2], "starts": {"HSE06": 3, "r²SCAN": 16}, "largest_force_ev_per_angstrom": 0.011, "relaxed_positions_of_atoms_that_moved_over_0.15_angstrom": {"Al3": [6.14, 9.15, 5.86], "Al5": [10.93, 10.33, 6.41], "Al7": [6.58, 8.23, 0.52], "Al8": [1.15, 6.32, 0.84], "Al12": [2.82, 0.23, 10.34], "Al14": [2.46, 7.58, 3.43], "Al18": [7.41, 7.7, 8.22], "Al20": [8.4, 10.45, 7.05], "Al21": [1.78, 3.01, 9.77], "Al25": [4.7, 6.7, 4.56], "Al27": [3.13, 0.8, 7.61], "Al28": [2.93, 9.31, 5.76], "Al30": [3.28, 5.12, 9.14], "Al31": [4.11, 8.46, 9.04], "Al34": [1.55, 6.98, 6.05], "Al39": [5.77, 0.84, 9.22], "Al40": [1.95, 2.21, 5.32], "Al42": [5.13, 6.01, 7.4], "O44": [7.79, 8.76, 6.89], "O45": [2.6, 9.31, 3.88], "O46": [5.87, 8.01, 4.53], "O48": [7.93, 9.22, 3.61], "O50": [1.23, 4.25, 2.92], "O51": [4.37, 4.43, 7.77], "O52": [2.68, 3.99, 5.04], "O54": [5.02, 5.47, 5.69], "O56": [6.8, 5.72, 3.62], "O57": [7.82, 7.88, 9.9], "O59": [4.57, 10.13, 5.66], "O61": [8.71, 7.0, 4.6], "O62": [9.22, 1.67, 7.11], "O63": [3.39, 2.14, 6.39], "O64": [9.2, 4.43, 3.45], "O66": [7.44, 0.64, 8.59], "O69": [5.75, 8.45, 8.27], "O71": [3.97, 6.7, 8.61], "O72": [3.27, 7.47, 5.44], "O73": [3.96, 6.69, 2.93], "O75": [11.7, 8.87, 5.78], "O76": [1.74, 2.29, 0.99], "O79": [1.29, 6.53, 4.27], "O80": [1.73, 4.39, 8.61], "O81": [2.72, 6.05, 10.79], "O84": [1.72, 7.79, 1.85], "O85": [5.43, 7.88, 6.99], "O86": [1.62, 0.58, 6.16], "O88": [10.25, 6.58, 1.98], "O89": [0.44, 4.73, 0.41], "O91": [4.98, 1.14, 7.73], "O94": [9.48, 10.34, 5.38], "O96": [1.28, 7.07, 7.91], "O98": [9.69, 3.09, 1.45], "O99": [6.75, 0.38, 5.71], "O100": [2.38, 1.42, 9.1], "O105": [3.12, 9.38, 7.73], "O107": [4.59, 10.12, 9.78], "O108": [1.82, 9.36, 10.09], "O109": [10.3, 9.78, 7.95], "Bi110": [10.02, 8.51, 3.87]}}, {"charge": "+1", "unpaired_electrons": 1, "carriers": "some trapped elsewhere in the film", "formation_energy_in_r2scan_ev": 5.26, "correction_included_in_hse06_ev": 0.5, "bonds_of_the_added_Bi": "O at 2.13, O at 2.21, O at 2.22, O at 2.37 Å", "atoms_with_most_spin": [{"atom": "O89", "spin": 0.48, "from_the_added_atom_angstrom": 5.2, "bonds": "Al at 1.83, Al at 1.88, Al at 1.91 Å"}, {"atom": "O88", "spin": 0.46, "from_the_added_atom_angstrom": 3.1, "bonds": "Al at 1.80, Al at 1.86, Al at 1.90 Å"}], "other_minima": [{"uncorrected_energy_over_this_in_hse06_ev": 0.39, "unpaired_electrons": 1}], "unpaired_electrons_tried_in_either_method": [1], "starts": {"HSE06": 4, "r²SCAN": 20}, "largest_force_ev_per_angstrom": 0.036, "relaxed_positions_of_atoms_that_moved_over_0.15_angstrom": {"Al3": [6.07, 9.08, 5.87], "Al5": [10.85, 10.41, 6.41], "Al8": [1.26, 6.4, 0.82], "Al12": [2.65, 0.2, 10.39], "Al14": [2.39, 7.56, 3.46], "Al15": [2.27, 0.21, 2.73], "Al18": [7.17, 7.8, 8.22], "Al20": [8.36, 10.4, 7.04], "Al21": [1.86, 3.05, 9.79], "Al22": [7.62, 0.52, 4.06], "Al24": [4.3, 6.43, 1.31], "Al25": [4.62, 6.76, 4.64], "Al28": [2.86, 9.45, 5.7], "Al30": [3.35, 5.21, 9.24], "Al31": [4.36, 8.57, 8.51], "Al34": [1.49, 7.03, 6.06], "Al42": [5.11, 6.11, 7.38], "O44": [7.7, 8.75, 6.87], "O45": [2.53, 9.3, 3.86], "O46": [5.85, 7.99, 4.47], "O47": [5.02, 7.9, 0.89], "O48": [7.87, 9.25, 3.56], "O51": [4.29, 4.54, 7.77], "O54": [5.0, 5.46, 5.69], "O59": [4.55, 10.13, 5.55], "O61": [8.69, 7.05, 4.57], "O62": [9.34, 1.66, 7.07], "O69": [6.09, 8.92, 9.12], "O71": [4.09, 6.8, 8.77], "O72": [3.17, 7.52, 5.46], "O73": [3.84, 6.57, 3.05], "O75": [11.51, 8.87, 5.76], "O76": [1.76, 2.4, 1.01], "O79": [1.2, 6.52, 4.28], "O80": [1.72, 4.54, 8.79], "O81": [2.8, 6.02, 10.89], "O82": [0.65, 5.44, 6.29], "O83": [0.34, 3.0, 5.33], "O84": [1.7, 7.83, 1.85], "O85": [5.35, 7.92, 7.05], "O86": [1.49, 0.55, 5.89], "O89": [0.39, 4.82, 0.48], "O91": [5.14, 1.04, 7.76], "O94": [9.4, 10.32, 5.36], "O96": [1.28, 7.14, 7.91], "O99": [6.72, 0.36, 5.69], "O100": [2.28, 1.46, 9.15], "O105": [3.08, 9.49, 7.55], "O107": [4.26, 10.17, 9.58], "O109": [10.2, 9.77, 7.92], "Bi110": [9.95, 8.67, 3.99]}}, {"charge": "0", "unpaired_electrons": 0, "carriers": "on or beside the defect", "lowest_of_the_charges_tried_at_fermi_levels": "above 0.53 eV and below 4.95 eV", "formation_energy_in_r2scan_ev": 4.94, "bonds_of_the_added_Bi": "O at 2.12, O at 2.23, O at 2.34, O at 2.43 Å", "unpaired_electrons_tried_in_either_method": [0, 2], "starts": {"HSE06": 1, "r²SCAN": 33}, "largest_force_ev_per_angstrom": 0.031, "relaxed_positions_of_atoms_that_moved_over_0.15_angstrom": {"Al3": [6.09, 9.08, 5.89], "Al5": [10.86, 10.36, 6.35], "Al8": [1.18, 6.31, 0.85], "Al12": [2.64, 0.29, 10.38], "Al14": [2.42, 7.56, 3.42], "Al18": [7.18, 7.81, 8.24], "Al20": [8.39, 10.42, 7.05], "Al25": [4.63, 6.76, 4.65], "Al28": [2.88, 9.43, 5.7], "Al30": [3.33, 5.21, 9.23], "Al31": [4.36, 8.58, 8.53], "Al34": [1.52, 7.03, 6.04], "Al42": [5.13, 6.1, 7.4], "O44": [7.71, 8.76, 6.9], "O45": [2.58, 9.29, 3.86], "O46": [5.87, 7.98, 4.5], "O47": [5.01, 7.9, 0.86], "O48": [7.89, 9.23, 3.53], "O54": [5.0, 5.46, 5.7], "O59": [4.57, 10.12, 5.56], "O61": [8.69, 7.04, 4.59], "O62": [9.3, 1.67, 7.08], "O69": [6.09, 8.93, 9.14], "O71": [4.09, 6.79, 8.76], "O72": [3.21, 7.52, 5.48], "O73": [3.88, 6.57, 3.05], "O75": [11.55, 8.85, 5.72], "O79": [1.27, 6.51, 4.27], "O81": [2.78, 6.05, 10.87], "O83": [0.35, 3.0, 5.33], "O84": [1.73, 7.81, 1.83], "O85": [5.37, 7.92, 7.07], "O86": [1.49, 0.54, 5.88], "O88": [10.29, 6.54, 1.94], "O91": [5.14, 1.05, 7.76], "O94": [9.4, 10.31, 5.33], "O96": [1.29, 7.15, 7.9], "O99": [6.73, 0.35, 5.69], "O105": [3.09, 9.5, 7.56], "O107": [4.24, 10.19, 9.59], "O109": [10.22, 9.77, 7.88], "Bi110": [9.99, 8.57, 3.89]}}, {"charge": "−1", "unpaired_electrons": 1, "carriers": "on or beside the defect", "lowest_of_the_charges_tried_at_fermi_levels": "above 4.95 eV", "formation_energy_in_r2scan_ev": 9.05, "correction_included_in_hse06_ev": -0.08, "bonds_of_the_added_Bi": "O at 2.21, O at 2.30, O at 2.37, O at 2.47, O at 2.57 Å", "atoms_with_most_spin": [{"atom": "Bi110", "spin": 0.55}], "other_minima": [{"uncorrected_energy_over_this_in_hse06_ev": 0.06, "unpaired_electrons": 1}], "unpaired_electrons_tried_in_either_method": [1], "starts": {"HSE06": 2, "r²SCAN": 28}, "largest_force_ev_per_angstrom": 0.045, "relaxed_positions_of_atoms_that_moved_over_0.15_angstrom": {"Al3": [6.14, 9.09, 5.86], "Al5": [10.95, 10.41, 6.41], "Al6": [1.14, 4.72, 4.72], "Al8": [1.17, 6.3, 0.86], "Al12": [2.62, 0.26, 10.38], "Al14": [2.43, 7.59, 3.41], "Al15": [2.24, 0.22, 2.75], "Al16": [2.41, 3.06, 2.48], "Al18": [7.17, 7.82, 8.23], "Al20": [8.44, 10.44, 7.08], "Al25": [4.68, 6.69, 4.58], "Al28": [2.95, 9.43, 5.72], "Al30": [3.33, 5.22, 9.22], "Al31": [4.4, 8.61, 8.55], "Al34": [1.59, 7.07, 6.08], "Al37": [0.67, 8.5, 8.9], "Al40": [1.98, 2.24, 5.37], "Al42": [5.13, 6.14, 7.38], "Al43": [8.0, 5.22, 4.58], "O44": [7.76, 8.79, 6.9], "O45": [2.66, 9.31, 3.86], "O46": [5.82, 8.0, 4.47], "O47": [5.0, 7.88, 0.82], "O48": [7.9, 9.22, 3.68], "O50": [1.22, 4.27, 2.96], "O52": [2.71, 3.98, 5.1], "O54": [5.06, 5.46, 5.7], "O56": [6.6, 5.65, 3.51], "O59": [4.63, 10.15, 5.57], "O61": [8.44, 6.87, 4.6], "O62": [9.31, 1.74, 7.13], "O63": [3.42, 2.12, 6.52], "O64": [9.07, 4.45, 3.43], "O69": [6.12, 8.97, 9.14], "O71": [4.09, 6.82, 8.74], "O72": [3.29, 7.49, 5.5], "O73": [3.85, 6.56, 3.01], "O75": [11.8, 8.97, 5.84], "O76": [1.75, 2.3, 1.0], "O79": [1.32, 6.55, 4.3], "O81": [2.76, 6.04, 10.85], "O82": [0.69, 5.49, 6.28], "O83": [0.35, 3.06, 5.34], "O85": [5.44, 7.94, 7.09], "O86": [1.55, 0.65, 5.97], "O88": [10.29, 6.54, 1.95], "O89": [0.49, 4.67, 0.42], "O96": [1.29, 7.17, 7.94], "O107": [4.26, 10.21, 9.62], "O109": [10.24, 9.79, 7.91], "Bi110": [9.98, 8.42, 4.25]}}]}